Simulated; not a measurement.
{"formula": "In2Ge2O7", "space_group": "C2/m", "property": "Raman spectrum", "method": {"name": "harmonic modes at Γ, from force constants, Born charges and Raman tensors by perturbation theory in r²SCAN, with Placzek's formula for a powder's areas at 532 nm and 300 K, off resonance", "program": "The DFT code, with our own scripts for the modes, their symmetries and their areas", "known_error": "In our tests on 40 insulators, half of 110 measured Raman lines were met within 1.4%, and nine in ten within 7%; the line of largest area was the one that is measured strongest in 8 of 10 crystals (whose spectra we took from memory), and no efficiency was set against a measured one."}, "notes": ["Strongest means of largest area. Widths aren't calculated, and a narrow line may stand taller.", "Wavevectors q are in the reciprocal axes of the conventional cell. After ≡ comes the shortest equivalent one.", "The remaining notes are on the crystal's structure and ground state.", "The gap in r²SCAN is typically 20 to 30% too narrow, by our tests."], "caution": "Some of these results are doubtful; see the notes after them.", "values": {"lines_allowed_by_symmetry": 15, "strongest_line_cm-1": 822, "strongest_line_percent_of_area": 17, "strongest_line_efficiency_1e-9_per_cm_per_sr": 38, "total_efficiency_1e-9_per_cm_per_sr": 220, "lines": [{"frequency_cm-1": 114, "symmetry": "Bg", "area_percent_of_strongest": 16, "kinetic_energy_and_motion": "In 88%"}, {"frequency_cm-1": 135, "symmetry": "Bg", "area_percent_of_strongest": 2, "kinetic_energy_and_motion": "O 51%, Ge 34%, In 16%; turns Ge₂O₇ groups"}, {"frequency_cm-1": 159, "symmetry": "Ag", "area_percent_of_strongest": 85, "kinetic_energy_and_motion": "In 70%, Ge 21%"}, {"frequency_cm-1": 176, "symmetry": "Bg", "area_percent_of_strongest": 15, "kinetic_energy_and_motion": "In 69%, O 28%"}, {"frequency_cm-1": 268, "symmetry": "Ag", "area_percent_of_strongest": 21, "kinetic_energy_and_motion": "O 48%, Ge 30%, In 22%; turns Ge₂O₇ groups"}, {"frequency_cm-1": 302, "symmetry": "Ag", "area_percent_of_strongest": 75, "kinetic_energy_and_motion": "O 66%, Ge 32%; bends Ge₂O₇ groups"}, {"frequency_cm-1": 312, "symmetry": "Ag", "area_percent_of_strongest": 76, "kinetic_energy_and_motion": "O 54%, Ge 45%; bends Ge₂O₇ groups"}, {"frequency_cm-1": 329, "symmetry": "Bg", "area_percent_of_strongest": 34, "kinetic_energy_and_motion": "O 44%, Ge 36%, In 20%; stretches In–O"}, {"frequency_cm-1": 370, "symmetry": "Ag", "area_percent_of_strongest": 25, "kinetic_energy_and_motion": "O 55%, Ge 40%"}, {"frequency_cm-1": 394, "symmetry": "Bg", "area_percent_of_strongest": 20, "kinetic_energy_and_motion": "O 87%; bends Ge₂O₇ groups"}, {"frequency_cm-1": 480, "symmetry": "Bg", "area_percent_of_strongest": 9, "kinetic_energy_and_motion": "O 97%; bends Ge₂O₇ groups"}, {"frequency_cm-1": 499, "symmetry": "Ag", "area_percent_of_strongest": 10, "kinetic_energy_and_motion": "O 82%, Ge 18%; bends Ge₂O₇ groups"}, {"frequency_cm-1": 797, "symmetry": "Ag", "area_percent_of_strongest": 41, "kinetic_energy_and_motion": "O 89%; stretches Ge–O antisymmetrically"}, {"frequency_cm-1": 800, "symmetry": "Bg", "area_percent_of_strongest": 50, "kinetic_energy_and_motion": "O 88%; stretches Ge–O antisymmetrically"}, {"frequency_cm-1": 822, "symmetry": "Ag", "area_percent_of_strongest": 100, "kinetic_energy_and_motion": "O 97%; stretches Ge–O symmetrically"}], "optical_modes_by_where_symmetry_allows_them": {"Raman": "8Ag + 7Bg", "infrared": "6Au + 9Bu"}, "mean_electronic_permittivity": 3.59}, "structure": {"cell": {"a": 6.7, "b": 8.825, "c": 4.944, "beta": 102.47}, "sites": [["In", "4g", 0, 0.3072, 0], ["Ge", "4i", 0.2338, 0, 0.407], ["O", "2c", 0, 0, 0.5], ["O", "4i", 0.4087, 0, 0.7269], ["O", "8j", 0.2399, 0.1654, 0.2116]], "relaxed_in": "r²SCAN", "starting_structure": "a measured one from the Crystallography Open Database"}, "ground_state": {"method": "r²SCAN", "program": "dft", "energy_above_hull_meV_per_atom": 0, "magnetic_order": "none"}, "notes_on_the_results": {"notes": ["The line at 159 cm⁻¹ is 85% as strong as the strongest, so a small error could make them change places.", "With a least direct gap of only 2.75 eV in r²SCAN, the Raman strengths are rough, and in our test a gap of 1.2 eV gave ZnO the wrong strongest line. They grow fast as a gap narrows, so any error in the gap shows in them, and a laser of 2.33 eV that is near the real gap, or above it, gives other strengths, by resonance.", "The lowest frequency is too near zero to tell whether the crystal would distort, since for such a vibration a real one under 31 cm⁻¹ can't be told from an imaginary one.", "An imaginary mode, Bu at 10i cm⁻¹, isn't Raman-active, and so isn't among the lines.", "Its harmonic spectrum, by frozen waves, has a mode of 48i cm⁻¹ at q = (1, 0, 1/2) ≡ (0, 1, 1/2), so the crystal may distort at 0 K, and all of this is for the undistorted structure."]}, "run_times": {"this_property": ["r²SCAN DFPT Γ-point phonons, permittivity and Born charges with their ground state (11 atoms, 96 k-points, 192-point k-mesh for the field's response in a reduced basis): 5.2 min on 16 vCPUs (Intel Xeon).", "r²SCAN DFPT Raman tensors and χ⁽²⁾ with their ground state (11 atoms, 80 k-points, 288-point non-uniform k-mesh for the field's response in a reduced basis): 12 min on 16 vCPUs (AMD EPYC).", "Together these used 4.5 vCPU-hours."]}}